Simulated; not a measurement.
{"formula": "Ca5(PO4)3F", "space_group": "P6_3/m", "property": "relaxed structure and ground state", "method": {"name": "PBE+D3", "program": "dft", "in_general": "The crystal is relaxed with density functional theory in a plane-wave PAW code, using PBE+D3, with spin. That is PBE, a GGA functional, with the D3(BJ) correction for dispersion forces. DFT starts from a learned potential's guess (PET-MAD or PET-OMat) where that lies near the starting structure, and from the starting structure too where the guess goes far. A few collinear magnetic orders are tried wherever a moment survives, and the relaxation keeps the starting symmetry unless such an order lowers it. All this is at 0 K, for perfectly ordered crystals, without zero-point energy, spin–orbit coupling or a Hubbard U."}, "structure": {"cell": {"a": 9.393, "c": 6.867}, "sites": [["Ca", "4f", "1/3", "2/3", 0.0007], ["Ca", "6h", 0.0042, 0.247, 0.25], ["P", "6h", 0.3984, 0.3689, 0.25], ["O", "6h", 0.159, 0.6734, 0.25], ["O", "6h", 0.5326, 0.1225, 0.25], ["O", "12i", 0.0855, 0.341, 0.5684], ["F", "2a", 0, 0, 0.25]], "relaxed_in": "PBE+D3", "starting_structure": "a measured one from the Crystallography Open Database", "before_relaxation": {"space_group": "P6_3/m", "cell": {"a": 9.372, "c": 6.883}, "sites": [["Ca", "4f", "1/3", "2/3", 0.0011], ["Ca", "6h", 0.0071, 0.249, 0.25], ["P", "6h", 0.3984, 0.369, 0.25], ["O", "6h", 0.1575, 0.6731, 0.25], ["O", "6h", 0.5335, 0.1211, 0.25], ["O", "12i", 0.084, 0.3411, 0.5708], ["F", "2a", 0, 0, 0.25]]}}, "values": {"volume_Å3_per_atom": 12.49, "density_g_per_cm3": 3.19, "formation_energy_eV_per_atom": -3.079, "band_gap_eV": 5.7, "least_direct_gap_eV": 5.74, "magnetic_order": "none"}, "measured": ["Measured at an unlisted temperature: a = 9.372 Å and c = 6.883 Å (source paper unknown; COD 2104755). The relaxed volume is 0.2% larger. In the measured cell, the relaxed fractional coordinates put every atom within 0.03 Å of its measured place."], "notes_on_the_results": {"notes": ["Relaxed Ca₅(PO₄)₃F: space group P6_3/m, 42 atoms in the primitive cell, 12.49 Å³ per atom, 3.19 g/cm³", "Neighbours: Ca1 has 9 O (3 at 2.39, 3 at 2.44 and 3 at 2.81 Å). Ca2 has 1 F at 2.30 Å and 6 O at 2.34 to 2.72 Å [distorted CaFO₆ pentagonal bipyramid]. P has 4 O (3 at 1.55 and 1 at 1.56 Å). O1 and O3 have 1 P at 1.55 Å and 3 Ca (2 at 2.34 to 2.47 and 1 at 2.72 to 2.81 Å). O2 has 1 P at 1.56 Å and 3 Ca (1 at 2.36 and 2 at 2.44 Å). F has 3 Ca at 2.30 Å. The shortest Ca–P distance is 3.05 Å and Ca–Ca 3.42 Å.", "Formation energy: −3.079 eV per atom, from fcc Ca (space group Fm-3m), black P (space group Cmce; measured enthalpies start from red P or else from white P, which lies higher), O₂ molecules and F₂ molecules.", "Magnetism: no moments survive from a start with parallel spins.", "Band gap (PBE+D3): 5.70 eV, indirect, from a point near k = (0.16, 0.16, 0) to Γ. At their nearest, the two edges' k-points lie 0.21 Å⁻¹ apart. The least direct gap is 5.74 eV, at Γ. Here k is in the reciprocal axes of the conventional cell."]}, "run_times": {"this_calculation": ["The learned potential PET-MAD, first guess at the structure, which DFT may not use (42 atoms): 18 s on 4 vCPUs (Intel Xeon).", "PBE+D3 single point (42 atoms, 36 k-points, spin-polarised): 25 s on 4 vCPUs (AMD EPYC).", "PBE+D3 single point (42 atoms, 96 k-points): 8 s on 16 vCPUs (AMD EPYC).", "PBE+D3 relaxation (42 atoms, 36 k-points, 5 steps): 7 s on 16 vCPUs (AMD EPYC).", "PBE+D3 single point with band energies, 2 runs (42 atoms, 36 k-points): 10 s (bands at 17 k-points) and 22 s (bands at 49 k-points) on 16 vCPUs (AMD EPYC).", "s-dftd3, D3 dispersion energies at several volumes (42 atoms): 1 s on 4 vCPUs (Intel Xeon).", "Together these used 15 vCPU-minutes."]}}